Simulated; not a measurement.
{"material": "amorphous Sc₀.₆Y₀.₄O₁.₅ on GaN", "family": "amorphous insulators on GaN and silicon carbide", "design": {"channel": "GaN", "host": "Sc", "guest": "Y", "share": 0.4, "nitrogen": 0}, "what": "one cell of amorphous Sc₀.₆Y₀.₄O₁.₅", "formula": "Sc24Y16O60", "method": "Quenched from the melt with the learned potential PET-MAD, which also gave the vibrations, and relaxed with its cell in r²SCAN (our DFT code). The gap with vibrations is from one snapshot, so its difference from the gap at rest is noisy. A gap is at Γ. It passes over one filled level for every 20 anions, and up to as many empty ones that are spread over fewer than ten atoms. The optical permittivity is from r²SCAN in VASP.", "check_against_measurements": {"summary": "Barriers for holes were compared with 18 photoemission values from three groups, mostly of simple oxides on GaN. A change of insulator within one group's values was 0.63 eV off, against 1.03 eV for predicting no change, but among the metal oxides alone it was hardly better than predicting no change. Barriers for electrons failed the same check (1.6 eV off, no better than no change), and oxynitrides, the interface's own dipole and the other properties are unchecked.", "properties": {"barrier for holes": {"bar": "missed, with an error in a change of 0.63 eV, where 0.5 was allowed and predicting no change gives 1.03", "least_change_taken_as_resolved": "0.65 eV"}}, "failed": {"barrier for electrons": "an error in a change of 1.63 eV, against a bar of 0.50 and 1.60 for predicting no change"}}, "known_limit": "Against 12 measured cases on GaN and SiC, ten of this method's conduction edges were within about 0.8 eV, as often high as low. MgO's was about 3 eV too low, and that of an oxide of Al and Ti 1.5 eV too high. So a change in the barrier for electrons between insulators was no better than predicting none.", "caveats": ["By our own rule, a cell is partly crystallised if its cations' strongest Bragg peak is over half a perfect crystal's. Glassy ones have 0.15 to 0.4 of it, and some lie between.", "The hybrid's gaps of these glasses can miss those of real films by about 2 eV either way. Silica's is 9.9 eV against a measured 8.9 (Afanas'ev and Stesmans, 2000), and MgO's barriers on GaN are 2.3 eV for holes and 0.1 for electrons, against a measured 1.2 and 2.8 (Supardan and colleagues, 2019)."], "quench_ps": 13.8, "partly_crystallised": false, "density_g_cm3": 4.3, "optical_permittivity_zz": 4.082, "gap_ev": {"r2scan": 4.316, "hse06": 5.419, "dielectric_dependent_pbe0": 6.133, "dielectric_dependent_pbe0_with_vibrations": 6.01}, "cations": {"Sc": {"anions_around": 5.625, "median_bond_angstrom": 2.098}, "Y": {"anions_around": 6.812, "median_bond_angstrom": 2.327}}, "largest_force_left_ev_angstrom": 0.058, "structure_from_learned_potential": {"lattice_angstrom": [[11.081, 0.0, 0.0], [0.0, 11.081, 0.0], [0.0, 0.0, 11.081]], "sites_fractional": [["O", 0.1169, 0.4078, 0.2941], ["Sc", 0.4245, 0.7006, 0.727], ["Sc", 0.1336, 0.8053, 0.8186], ["O", 0.5976, 0.4219, 0.911], ["Sc", 0.217, 0.5704, 0.2795], ["O", 0.8556, 0.3854, 0.349], ["Y", 0.7016, 0.8031, 0.7258], ["Sc", 0.5265, 0.8811, 0.4699], ["O", 0.7675, 0.9366, 0.8677], ["Y", 0.8989, 0.7999, 0.968], ["Sc", 0.319, 0.0169, 0.6813], ["O", 0.4463, 0.9479, 0.3206], ["O", 0.1258, 0.6553, 0.1461], ["O", 0.9109, 0.0707, 0.6471], ["O", 0.573, 0.6513, 0.1059], ["Sc", 0.8813, 0.202, 0.3223], ["O", 0.4236, 0.0353, 0.541], ["O", 0.4057, 0.7671, 0.5374], ["Sc", 0.6538, 0.3564, 0.7502], ["O", 0.2759, 0.1975, 0.0693], ["O", 0.3611, 0.6995, 0.2348], ["Sc", 0.236, 0.3269, 0.4204], ["O", 0.1423, 0.6612, 0.423], ["O", 0.6596, 0.9707, 0.565], ["O", 0.7651, 0.1677, 0.9403], ["O", 0.7697, 0.198, 0.4744], ["O", 0.0378, 0.6783, 0.8989], ["O", 0.3433, 0.4696, 0.3677], ["O", 0.5839, 0.6409, 0.6468], ["Sc", 0.0214, 0.9858, 0.2785], ["Y", 0.1872, 0.5457, 0.9704], ["Y", 0.65, 0.3422, 0.3287], ["O", 0.1989, 0.1497, 0.7295], ["O", 0.2009, 0.8892, 0.9813], ["O", 0.3183, 0.4763, 0.118], ["O", 0.8311, 0.3528, 0.7551], ["Y", 0.792, 0.0507, 0.1104], ["O", 0.6327, 0.7783, 0.3595], ["Sc", 0.2895, 0.013, 0.4031], ["Y", 0.452, 0.4917, 0.5297], ["O", 0.526, 0.8416, 0.8116], ["O", 0.3187, 0.6869, 0.8948], ["O", 0.5358, 0.1723, 0.0351], ["Y", 0.5846, 0.0562, 0.8795], ["Sc", 0.1369, 0.2774, 0.1636], ["O", 0.8144, 0.018, 0.3077], ["Y", 0.7126, 0.6193, 0.4828], ["Sc", 0.9508, 0.5961, 0.7493], ["Sc", 0.4702, 0.5426, 0.2151], ["O", 0.8863, 0.5482, 0.582], ["Sc", 0.0741, 0.1148, 0.5872], ["Y", 0.9338, 0.5103, 0.1979], ["O", 0.0515, 0.4553, 0.8034], ["Sc", 0.8348, 0.9864, 0.4936], ["O", 0.9355, 0.9086, 0.128], ["O", 0.2618, 0.1771, 0.323], ["Y", 0.5797, 0.1623, 0.5407], ["Y", 0.1809, 0.0856, 0.9269], ["O", 0.0011, 0.1013, 0.4234], ["O", 0.5605, 0.3929, 0.1542], ["O", 0.1923, 0.9308, 0.2693], ["O", 0.7492, 0.2267, 0.1921], ["Y", 0.8856, 0.3526, 0.5588], ["Sc", 0.9436, 0.35, 0.9139], ["O", 0.1887, 0.9779, 0.5473], ["O", 0.8317, 0.6659, 0.1018], ["Sc", 0.8917, 0.0711, 0.8237], ["O", 0.0131, 0.1879, 0.9008], ["Sc", 0.6827, 0.3013, 0.0418], ["Sc", 0.9711, 0.7061, 0.4855], ["Y", 0.4143, 0.3456, 0.0054], ["Sc", 0.7021, 0.579, 0.9992], ["Sc", 0.5242, 0.8126, 0.1949], ["Sc", 0.231, 0.7246, 0.5628], ["O", 0.7906, 0.6638, 0.8469], ["O", 0.5234, 0.1992, 0.3495], ["O", 0.6275, 0.3826, 0.5682], ["O", 0.9543, 0.861, 0.3944], ["Sc", 0.3768, 0.8613, 0.922], ["O", 0.3774, 0.0376, 0.8582], ["O", 0.3474, 0.3274, 0.567], ["Y", 0.8056, 0.8022, 0.2559], ["O", 0.004, 0.1558, 0.1843], ["O", 0.814, 0.7836, 0.5669], ["O", 0.0552, 0.4029, 0.0566], ["O", 0.2861, 0.8421, 0.7268], ["Sc", 0.2385, 0.8101, 0.1488], ["O", 0.5863, 0.1902, 0.7408], ["O", 0.8142, 0.433, 0.0369], ["O", 0.4089, 0.9085, 0.0917], ["O", 0.5788, 0.5258, 0.3696], ["Y", 0.2127, 0.3628, 0.708], ["O", 0.2955, 0.4039, 0.8726], ["O", 0.3067, 0.5759, 0.6466], ["Y", 0.432, 0.1092, 0.1945], ["O", 0.0175, 0.9407, 0.8491], ["O", 0.0649, 0.718, 0.6588], ["O", 0.085, 0.3027, 0.5529], ["O", 0.8663, 0.6358, 0.3484], ["O", 0.6684, 0.9032, 0.1265]]}, "structure_after_r2scan": {"lattice_angstrom": [[10.996, -0.245, 0.07], [-0.245, 10.774, -0.037], [0.07, -0.037, 11.289]], "sites_fractional": [["O", 0.0996, 0.4164, 0.3], ["Sc", 0.4179, 0.6722, 0.7456], ["Sc", 0.1343, 0.7934, 0.8143], ["O", 0.5956, 0.422, 0.9234], ["Sc", 0.2058, 0.5848, 0.2876], ["O", 0.8298, 0.4026, 0.3482], ["Y", 0.6972, 0.7831, 0.7271], ["Sc", 0.5367, 0.8656, 0.4651], ["O", 0.7669, 0.9326, 0.8545], ["Y", 0.9011, 0.7995, 0.971], ["Sc", 0.315, 0.0179, 0.677], ["O", 0.4545, 0.9349, 0.3205], ["O", 0.1178, 0.6568, 0.1477], ["O", 0.906, 0.1086, 0.6447], ["O", 0.5635, 0.6391, 0.1079], ["Sc", 0.8859, 0.2255, 0.3129], ["O", 0.4367, 0.017, 0.55], ["O", 0.4382, 0.7269, 0.5496], ["Sc", 0.6418, 0.4005, 0.7479], ["O", 0.2747, 0.1891, 0.0646], ["O", 0.3547, 0.6976, 0.2257], ["Sc", 0.2199, 0.3401, 0.4257], ["O", 0.148, 0.6873, 0.4249], ["O", 0.6691, 0.9669, 0.5622], ["O", 0.769, 0.1734, 0.937], ["O", 0.7608, 0.1935, 0.46], ["O", 0.0294, 0.6701, 0.8993], ["O", 0.3301, 0.4881, 0.376], ["O", 0.5627, 0.5721, 0.7033], ["Sc", 0.04, 0.0092, 0.2888], ["Y", 0.1773, 0.541, 0.9745], ["Y", 0.6318, 0.322, 0.3244], ["O", 0.1926, 0.1502, 0.7324], ["O", 0.2009, 0.8873, 0.9781], ["O", 0.2979, 0.453, 0.126], ["O", 0.8244, 0.3933, 0.7617], ["Y", 0.8193, 0.0588, 0.1054], ["O", 0.6394, 0.7721, 0.3469], ["Sc", 0.3273, 0.048, 0.4027], ["Y", 0.4557, 0.4956, 0.5292], ["O", 0.5224, 0.8259, 0.812], ["O", 0.3041, 0.6874, 0.8908], ["O", 0.5307, 0.1632, 0.0228], ["Y", 0.5919, 0.0619, 0.867], ["Sc", 0.1547, 0.2943, 0.1679], ["O", 0.8281, 0.0277, 0.2998], ["Y", 0.7419, 0.577, 0.4562], ["Sc", 0.9406, 0.574, 0.7489], ["Sc", 0.456, 0.5316, 0.2211], ["O", 0.9087, 0.5308, 0.5721], ["Sc", 0.0804, 0.1257, 0.5839], ["Y", 0.9341, 0.5193, 0.1919], ["O", 0.0541, 0.4464, 0.8141], ["Sc", 0.8327, 0.0168, 0.4831], ["O", 0.959, 0.9131, 0.1317], ["O", 0.2508, 0.2019, 0.3156], ["Y", 0.5808, 0.1632, 0.5515], ["Y", 0.175, 0.0828, 0.9232], ["O", 0.9982, 0.1362, 0.4246], ["O", 0.539, 0.3711, 0.1592], ["O", 0.215, 0.9603, 0.2585], ["O", 0.745, 0.2248, 0.1891], ["Y", 0.8779, 0.3331, 0.573], ["Sc", 0.9346, 0.3447, 0.9233], ["O", 0.2015, 0.0064, 0.5287], ["O", 0.8286, 0.6707, 0.106], ["Sc", 0.895, 0.0663, 0.8157], ["O", 0.0061, 0.1795, 0.9119], ["Sc", 0.675, 0.2966, 0.0416], ["Sc", 0.9761, 0.7176, 0.4963], ["Y", 0.4106, 0.342, 0.001], ["Sc", 0.6977, 0.5779, 0.0031], ["Sc", 0.5353, 0.8096, 0.1915], ["Sc", 0.2442, 0.7164, 0.5672], ["O", 0.7862, 0.6586, 0.8519], ["O", 0.4943, 0.177, 0.3622], ["O", 0.6427, 0.385, 0.5562], ["O", 0.9554, 0.8852, 0.4174], ["Sc", 0.3767, 0.8646, 0.9187], ["O", 0.379, 0.038, 0.8484], ["O", 0.3467, 0.321, 0.5607], ["Y", 0.8181, 0.8134, 0.2592], ["O", 0.007, 0.1674, 0.1858], ["O", 0.7971, 0.7377, 0.5713], ["O", 0.0478, 0.4004, 0.0596], ["O", 0.2852, 0.8368, 0.7124], ["Sc", 0.2375, 0.8198, 0.1484], ["O", 0.5901, 0.2109, 0.7409], ["O", 0.8098, 0.4341, 0.0406], ["O", 0.4158, 0.9065, 0.0864], ["O", 0.5719, 0.5127, 0.363], ["Y", 0.2164, 0.369, 0.7111], ["O", 0.3003, 0.4144, 0.8739], ["O", 0.2919, 0.5606, 0.6484], ["Y", 0.4201, 0.096, 0.1739], ["O", 0.0203, 0.936, 0.8378], ["O", 0.0675, 0.712, 0.6602], ["O", 0.0859, 0.3147, 0.5644], ["O", 0.8901, 0.6481, 0.3442], ["O", 0.6883, 0.9008, 0.1213]]}, "run_times": ["r²SCAN and HSE06 on the channel's crystal in our DFT code (4 atoms): 11 s on 16 vCPUs (Intel Xeon).", "melt, quench and vibrations of the glass with PET-MAD, 6 runs (100 atoms): 2,386 to 2,491 s each on 4 vCPUs (AMD EPYC).", "r²SCAN relaxation of the glass in our DFT code, 6 runs (100 atoms): 140 to 402 s each on 16 vCPUs (AMD EPYC, Intel Xeon).", "levels of the glass in our DFT code, once with HSE06 and twice with dielectric-dependent PBE0, 6 runs (100 atoms): 221 to 456 s each on 16 vCPUs (AMD EPYC, Intel Xeon).", "melt and quench of the insulator on the channel with PET-MAD, 10 runs (282 atoms): 940 to 3,531 s each on 16 vCPUs (AMD EPYC, Intel Xeon).", "r²SCAN relaxation of the stack in our DFT code, 10 runs (372 atoms): 369 to 1,076 s each on 16 vCPUs (AMD EPYC, Intel Xeon)."]}